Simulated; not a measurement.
{"formula": "CePuO5", "space_group": "C2/c", "property": "band gap", "method": {"name": "HSE06, without phonons or spin–orbit coupling", "program": "dft", "known_error": "We have no test on such magnets, and in our tests on four magnetic dioxides of actinides HSE06 missed the measured gap by 0.3 eV on average."}, "notes": ["The least direct gap is taken within one spin.", "HSE06's band edges were sought on its k-mesh, at points where the ground state's bands lie at or near their edges, and where its own levels pointed to a narrower gap. So a place that symmetry doesn't fix is usually taken from those bands, and is only rough.", "Spin–orbit coupling, which is left out, splits a partly filled f shell, and may change this gap markedly.", "Coordinates of k are in the reciprocal axes of the conventional cell.", "The remaining notes are on the crystal's structure and ground state.", "A partly filled 5f shell has several states in r²SCAN, and a calculation can end in one that is up to 0.1 eV per atom above the lowest, with another gap and another ranking of the magnetic orders.", "r²SCAN puts the filled 5f levels of plutonium too high and the empty ones too low, so the real gap may be much wider than r²SCAN's, as it was by 1.5 to 2 eV in our tests of three dioxides.", "r²SCAN can choose the wrong magnetic order, or give one to a crystal that really has none."], "caution": "The crystal's structure or ground state is in some doubt; see the notes after the results.", "values": {"band_gap_eV": 2.28, "gap_type": "indirect", "valence_top_at": "zone-boundary point k = (1, 0, 0)", "conduction_bottom_at": "zone-boundary point k = (0.5, 0.5, 0)", "least_direct_gap_eV": 2.36, "least_direct_gap_at": "near k = (0, 0.67, 0)", "band_gap_with_spin_orbit_eV": null}, "structure": {"cell": {"a": 9.355, "b": 6.757, "c": 7.864, "beta": 116.06}, "sites": [["Ce", "4e", 0, 0.4678, 0.25], ["Pu", "4a", 0, 0, 0], ["O", "4e", 0, 0.1308, 0.25], ["O", "8f", 0.0147, 0.3132, 0.9557], ["O", "8f", 0.2202, 0.0191, 0.6155]], "relaxed_in": "r²SCAN", "starting_structure": "a calculated one from the Alexandria database"}, "ground_state": {"method": "r²SCAN", "program": "dft", "energy_above_hull_meV_per_atom": 128, "band_gap_eV": 0.75, "band_gap_with_spin_orbit_eV": 0.63, "magnetic_order": "ferromagnetic", "kind_of_order_is_decided_in_this_method": false}, "notes_on_the_results": {"notes": ["Both edges belong to the majority spin.", "HSE06 with spin–orbit coupling isn't set up here for magnets. The change that the coupling makes in r²SCAN would leave a gap of 2.16 eV, but what it does to this partly filled shell there needn't hold in HSE06.", "The remaining notes are on the crystal's structure and ground state.", "The ground state's moments on plutonium are the spins alone, without the orbital moments that spin–orbit coupling brings. The real moments on plutonium, and their order, may be quite different, or they may vanish.", "The magnetic order is undecided, since the lowest states are too close to rank with confidence.", "The gap depends on the order: in r²SCAN and on the same k-points, another state, with opposed spins and no net moment, has a gap that is 0.08 eV wider."]}, "run_times": {"this_property": ["HSE06 single point with band energies, 2 runs (14 atoms, 36 k-points, bands at 6 k-points, spin-polarised): 5.6 to 7.5 min each on 16 vCPUs (Intel Xeon).", "PBEsol+U single point, 2 runs (14 atoms, 12 k-points, spin-polarised): 16 to 18 s each on 4 vCPUs (Intel Xeon).", "PBEsol+U search for the lowest filling of the orbitals (14 atoms, 12 k-points, spin-polarised, light settings): 2.9 min on 4 vCPUs (Intel Xeon).", "Together these used 3.7 vCPU-hours."]}}